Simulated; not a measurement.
{"series": "H₂O splitting across the bonds of amorphous SiOₓ with x = 1.5", "what_changes": "the bond", "about": "These values are gathered from the members' own records, and the series may have further members that aren't given here. A pair of members is compared in the methods that have both. The methods disagree on it if two put it in opposite orders, each by more than any stated margin, and it's otherwise too close to tell if one is within that margin. Signs are counted likewise. A percentage is null where the mean size is within the margin. Agreement between methods doesn't show that they're right.", "quantities": [{"quantity": "the lowest top over the free gas, in eV", "methods_and_checks": ["Plane-wave PAW DFT in VASP 6.6.1, at Γ, in periodic amorphous cells with no surface, which a learned potential quenched or annealed and DFT relaxed. The learned potential PET-MAD searched the bonds, and r²SCAN+rVV10 repeated a few. The other methods are single points at its structures. A molecule H–Y splits across a bond M–X, to give M–Y and X–H. It reacts, with no second one to help it, and energies have no zero-point term. A top is a path's highest saddle, and its barrier counts from the lowest minimum found before it, inside the film. A lowest value is among the few bonds that DFT repeated, and a typical one is a mean over about three near the potential's median. Energies over the free gas include the strain of making room in a cell of fixed volume, which a surface would spare, and which can outweigh the bonds' own energies in a dense film or for a large molecule. At a metal, Y usually ends among several cations, of which M is only one and needn't be the nearest, so a film's different bonds can give much the same products. In a silicate X may have no second Si, so that the reaction there cuts no bridge between two Si. These reactions missed our thin check against measurements: the lowest energies of reaction were about 1.1 eV (530%) too low, the measured ones lay between our lowest and typical ones, and one of three orders was wrong. In small molecules all four functionals put such tops about 0.2 eV (15%) under CCSD(T)'s, so their agreement doesn't bound the error. A typical value is also unsure by about 0.2 eV (11 to 27%), from the choice of bonds. In films with a metal, a harder search moved values by up to 0.4 eV (about half their size), and a large molecule's typical ones by far more."], "members": [{"member": "Si–O", "r²SCAN+rVV10": 0.41, "r²SCAN": 0.62, "rev-vdW-DF2": 0.39, "PBE0-D3(BJ)": 0.53}, {"member": "Si–Si", "r²SCAN+rVV10": 0.97, "r²SCAN": 1.18, "rev-vdW-DF2": 1.02, "PBE0-D3(BJ)": 1.21}], "agreement": {"margin": 0.1, "all methods": {"on_each_member's_sign": {"agree": 2, "disagree": 0}, "on_each_pair's_order": {"agree": 1, "disagree": 0}}, "r²SCAN against r²SCAN+rVV10": {"on_each_member's_sign": {"agree": 2, "disagree": 0}, "on_each_pair's_order": {"agree": 1, "disagree": 0}, "mean_difference": 0.21, "mean_absolute_difference_as_percent_of_the_mean_size": 30.4, "mean_absolute_difference_in_changes_between_members_as_percent_of_their_mean_size": 0.0}, "rev-vdW-DF2 against r²SCAN+rVV10": {"on_each_member's_sign": {"agree": 2, "disagree": 0}, "on_each_pair's_order": {"agree": 1, "disagree": 0}, "mean_difference": 0.015, "mean_absolute_difference_as_percent_of_the_mean_size": 5.1, "mean_absolute_difference_in_changes_between_members_as_percent_of_their_mean_size": 12.5}, "PBE0-D3(BJ) against r²SCAN+rVV10": {"on_each_member's_sign": {"agree": 2, "disagree": 0}, "on_each_pair's_order": {"agree": 1, "disagree": 0}, "mean_difference": 0.18, "mean_absolute_difference_as_percent_of_the_mean_size": 26.1, "mean_absolute_difference_in_changes_between_members_as_percent_of_their_mean_size": 21.4}}}, {"quantity": "the barrier at the bond with the lowest top, in eV", "methods_and_checks": ["Plane-wave PAW DFT in VASP 6.6.1, at Γ, in periodic amorphous cells with no surface, which a learned potential quenched or annealed and DFT relaxed. The learned potential PET-MAD searched the bonds, and r²SCAN+rVV10 repeated a few. The other methods are single points at its structures. A molecule H–Y splits across a bond M–X, to give M–Y and X–H. It reacts, with no second one to help it, and energies have no zero-point term. A top is a path's highest saddle, and its barrier counts from the lowest minimum found before it, inside the film. A lowest value is among the few bonds that DFT repeated, and a typical one is a mean over about three near the potential's median. Energies over the free gas include the strain of making room in a cell of fixed volume, which a surface would spare, and which can outweigh the bonds' own energies in a dense film or for a large molecule. At a metal, Y usually ends among several cations, of which M is only one and needn't be the nearest, so a film's different bonds can give much the same products. In a silicate X may have no second Si, so that the reaction there cuts no bridge between two Si. These reactions missed our thin check against measurements: the lowest energies of reaction were about 1.1 eV (530%) too low, the measured ones lay between our lowest and typical ones, and one of three orders was wrong. In small molecules all four functionals put such tops about 0.2 eV (15%) under CCSD(T)'s, so their agreement doesn't bound the error. A typical value is also unsure by about 0.2 eV (11 to 27%), from the choice of bonds. In films with a metal, a harder search moved values by up to 0.4 eV (about half their size), and a large molecule's typical ones by far more."], "members": [{"member": "Si–O", "r²SCAN+rVV10": 0.88, "r²SCAN": 0.89, "rev-vdW-DF2": 0.75, "PBE0-D3(BJ)": 0.89}, {"member": "Si–Si", "r²SCAN+rVV10": 1.35, "r²SCAN": 1.35, "rev-vdW-DF2": 1.26, "PBE0-D3(BJ)": 1.46}], "agreement": {"margin": 0.1, "all methods": {"on_each_member's_sign": {"agree": 2, "disagree": 0}, "on_each_pair's_order": {"agree": 1, "disagree": 0}}, "r²SCAN against r²SCAN+rVV10": {"on_each_member's_sign": {"agree": 2, "disagree": 0}, "on_each_pair's_order": {"agree": 1, "disagree": 0}, "mean_difference": 0.005, "mean_absolute_difference_as_percent_of_the_mean_size": 0.4, "mean_absolute_difference_in_changes_between_members_as_percent_of_their_mean_size": 2.1}, "rev-vdW-DF2 against r²SCAN+rVV10": {"on_each_member's_sign": {"agree": 2, "disagree": 0}, "on_each_pair's_order": {"agree": 1, "disagree": 0}, "mean_difference": -0.11, "mean_absolute_difference_as_percent_of_the_mean_size": 9.9, "mean_absolute_difference_in_changes_between_members_as_percent_of_their_mean_size": 8.5}, "PBE0-D3(BJ) against r²SCAN+rVV10": {"on_each_member's_sign": {"agree": 2, "disagree": 0}, "on_each_pair's_order": {"agree": 1, "disagree": 0}, "mean_difference": 0.06, "mean_absolute_difference_as_percent_of_the_mean_size": 5.4, "mean_absolute_difference_in_changes_between_members_as_percent_of_their_mean_size": 21.3}}}, {"quantity": "the lowest energy of reaction, in eV", "methods_and_checks": ["Plane-wave PAW DFT in VASP 6.6.1, at Γ, in periodic amorphous cells with no surface, which a learned potential quenched or annealed and DFT relaxed. The learned potential PET-MAD searched the bonds, and r²SCAN+rVV10 repeated a few. The other methods are single points at its structures. A molecule H–Y splits across a bond M–X, to give M–Y and X–H. It reacts, with no second one to help it, and energies have no zero-point term. A top is a path's highest saddle, and its barrier counts from the lowest minimum found before it, inside the film. A lowest value is among the few bonds that DFT repeated, and a typical one is a mean over about three near the potential's median. Energies over the free gas include the strain of making room in a cell of fixed volume, which a surface would spare, and which can outweigh the bonds' own energies in a dense film or for a large molecule. At a metal, Y usually ends among several cations, of which M is only one and needn't be the nearest, so a film's different bonds can give much the same products. In a silicate X may have no second Si, so that the reaction there cuts no bridge between two Si. These reactions missed our thin check against measurements: the lowest energies of reaction were about 1.1 eV (530%) too low, the measured ones lay between our lowest and typical ones, and one of three orders was wrong. In small molecules all four functionals put such tops about 0.2 eV (15%) under CCSD(T)'s, so their agreement doesn't bound the error. A typical value is also unsure by about 0.2 eV (11 to 27%), from the choice of bonds. In films with a metal, a harder search moved values by up to 0.4 eV (about half their size), and a large molecule's typical ones by far more."], "members": [{"member": "Si–O", "r²SCAN+rVV10": -0.45, "r²SCAN": -0.25, "rev-vdW-DF2": -0.33, "PBE0-D3(BJ)": -0.34}, {"member": "Si–Si", "r²SCAN+rVV10": -1.5, "r²SCAN": -1.3, "rev-vdW-DF2": -1.26, "PBE0-D3(BJ)": -1.29}], "agreement": {"margin": 0.1, "all methods": {"on_each_member's_sign": {"agree": 2, "disagree": 0}, "on_each_pair's_order": {"agree": 1, "disagree": 0}}, "r²SCAN against r²SCAN+rVV10": {"on_each_member's_sign": {"agree": 2, "disagree": 0}, "on_each_pair's_order": {"agree": 1, "disagree": 0}, "mean_difference": 0.2, "mean_absolute_difference_as_percent_of_the_mean_size": 20.5, "mean_absolute_difference_in_changes_between_members_as_percent_of_their_mean_size": 0.0}, "rev-vdW-DF2 against r²SCAN+rVV10": {"on_each_member's_sign": {"agree": 2, "disagree": 0}, "on_each_pair's_order": {"agree": 1, "disagree": 0}, "mean_difference": 0.18, "mean_absolute_difference_as_percent_of_the_mean_size": 18.5, "mean_absolute_difference_in_changes_between_members_as_percent_of_their_mean_size": 11.4}, "PBE0-D3(BJ) against r²SCAN+rVV10": {"on_each_member's_sign": {"agree": 2, "disagree": 0}, "on_each_pair's_order": {"agree": 1, "disagree": 0}, "mean_difference": 0.16, "mean_absolute_difference_as_percent_of_the_mean_size": 16.4, "mean_absolute_difference_in_changes_between_members_as_percent_of_their_mean_size": 9.5}}}, {"quantity": "a typical top over the free gas, in eV", "methods_and_checks": ["Plane-wave PAW DFT in VASP 6.6.1, at Γ, in periodic amorphous cells with no surface, which a learned potential quenched or annealed and DFT relaxed. The learned potential PET-MAD searched the bonds, and r²SCAN+rVV10 repeated a few. The other methods are single points at its structures. A molecule H–Y splits across a bond M–X, to give M–Y and X–H. It reacts, with no second one to help it, and energies have no zero-point term. A top is a path's highest saddle, and its barrier counts from the lowest minimum found before it, inside the film. A lowest value is among the few bonds that DFT repeated, and a typical one is a mean over about three near the potential's median. Energies over the free gas include the strain of making room in a cell of fixed volume, which a surface would spare, and which can outweigh the bonds' own energies in a dense film or for a large molecule. At a metal, Y usually ends among several cations, of which M is only one and needn't be the nearest, so a film's different bonds can give much the same products. In a silicate X may have no second Si, so that the reaction there cuts no bridge between two Si. These reactions missed our thin check against measurements: the lowest energies of reaction were about 1.1 eV (530%) too low, the measured ones lay between our lowest and typical ones, and one of three orders was wrong. In small molecules all four functionals put such tops about 0.2 eV (15%) under CCSD(T)'s, so their agreement doesn't bound the error. A typical value is also unsure by about 0.2 eV (11 to 27%), from the choice of bonds. In films with a metal, a harder search moved values by up to 0.4 eV (about half their size), and a large molecule's typical ones by far more."], "members": [{"member": "Si–O", "note": "It's over 3 bonds. M and X stay bonded at 1 of them. A doubt at one of them: The path's stretches weren't all joined by saddles' own descents, so it may have a further hump. A doubt at one of them: The path's own end is only 0.06 eV under its top, so the way on to the products' lowest form may pass higher.", "r²SCAN+rVV10": 1.34, "r²SCAN": 1.55, "rev-vdW-DF2": 1.36, "PBE0-D3(BJ)": 1.47}, {"member": "Si–Si", "note": "It's over 2 bonds. The potential found a path of this reaction's own at only 15 of 24 random bonds.", "r²SCAN+rVV10": 1.88, "r²SCAN": 2.1, "rev-vdW-DF2": 1.89, "PBE0-D3(BJ)": 2.13}], "agreement": {"margin": 0.1, "all methods": {"on_each_member's_sign": {"agree": 2, "disagree": 0}, "on_each_pair's_order": {"agree": 1, "disagree": 0}}, "r²SCAN against r²SCAN+rVV10": {"on_each_member's_sign": {"agree": 2, "disagree": 0}, "on_each_pair's_order": {"agree": 1, "disagree": 0}, "mean_difference": 0.215, "mean_absolute_difference_as_percent_of_the_mean_size": 13.4, "mean_absolute_difference_in_changes_between_members_as_percent_of_their_mean_size": 1.9}, "rev-vdW-DF2 against r²SCAN+rVV10": {"on_each_member's_sign": {"agree": 2, "disagree": 0}, "on_each_pair's_order": {"agree": 1, "disagree": 0}, "mean_difference": 0.015, "mean_absolute_difference_as_percent_of_the_mean_size": 0.9, "mean_absolute_difference_in_changes_between_members_as_percent_of_their_mean_size": 1.9}, "PBE0-D3(BJ) against r²SCAN+rVV10": {"on_each_member's_sign": {"agree": 2, "disagree": 0}, "on_each_pair's_order": {"agree": 1, "disagree": 0}, "mean_difference": 0.19, "mean_absolute_difference_as_percent_of_the_mean_size": 11.8, "mean_absolute_difference_in_changes_between_members_as_percent_of_their_mean_size": 22.2}}}, {"quantity": "a typical barrier, in eV", "methods_and_checks": ["Plane-wave PAW DFT in VASP 6.6.1, at Γ, in periodic amorphous cells with no surface, which a learned potential quenched or annealed and DFT relaxed. The learned potential PET-MAD searched the bonds, and r²SCAN+rVV10 repeated a few. The other methods are single points at its structures. A molecule H–Y splits across a bond M–X, to give M–Y and X–H. It reacts, with no second one to help it, and energies have no zero-point term. A top is a path's highest saddle, and its barrier counts from the lowest minimum found before it, inside the film. A lowest value is among the few bonds that DFT repeated, and a typical one is a mean over about three near the potential's median. Energies over the free gas include the strain of making room in a cell of fixed volume, which a surface would spare, and which can outweigh the bonds' own energies in a dense film or for a large molecule. At a metal, Y usually ends among several cations, of which M is only one and needn't be the nearest, so a film's different bonds can give much the same products. In a silicate X may have no second Si, so that the reaction there cuts no bridge between two Si. These reactions missed our thin check against measurements: the lowest energies of reaction were about 1.1 eV (530%) too low, the measured ones lay between our lowest and typical ones, and one of three orders was wrong. In small molecules all four functionals put such tops about 0.2 eV (15%) under CCSD(T)'s, so their agreement doesn't bound the error. A typical value is also unsure by about 0.2 eV (11 to 27%), from the choice of bonds. In films with a metal, a harder search moved values by up to 0.4 eV (about half their size), and a large molecule's typical ones by far more."], "members": [{"member": "Si–O", "note": "It's over 3 bonds. M and X stay bonded at 1 of them. A doubt at one of them: The path's stretches weren't all joined by saddles' own descents, so it may have a further hump. A doubt at one of them: The path's own end is only 0.06 eV under its top, so the way on to the products' lowest form may pass higher.", "r²SCAN+rVV10": 1.9, "r²SCAN": 1.91, "rev-vdW-DF2": 1.81, "PBE0-D3(BJ)": 1.93}, {"member": "Si–Si", "note": "It's over 2 bonds. The potential found a path of this reaction's own at only 15 of 24 random bonds.", "r²SCAN+rVV10": 2.44, "r²SCAN": 2.45, "rev-vdW-DF2": 2.32, "PBE0-D3(BJ)": 2.58}], "agreement": {"margin": 0.1, "all methods": {"on_each_member's_sign": {"agree": 2, "disagree": 0}, "on_each_pair's_order": {"agree": 1, "disagree": 0}}, "r²SCAN against r²SCAN+rVV10": {"on_each_member's_sign": {"agree": 2, "disagree": 0}, "on_each_pair's_order": {"agree": 1, "disagree": 0}, "mean_difference": 0.01, "mean_absolute_difference_as_percent_of_the_mean_size": 0.5, "mean_absolute_difference_in_changes_between_members_as_percent_of_their_mean_size": 0.0}, "rev-vdW-DF2 against r²SCAN+rVV10": {"on_each_member's_sign": {"agree": 2, "disagree": 0}, "on_each_pair's_order": {"agree": 1, "disagree": 0}, "mean_difference": -0.105, "mean_absolute_difference_as_percent_of_the_mean_size": 4.8, "mean_absolute_difference_in_changes_between_members_as_percent_of_their_mean_size": 5.6}, "PBE0-D3(BJ) against r²SCAN+rVV10": {"on_each_member's_sign": {"agree": 2, "disagree": 0}, "on_each_pair's_order": {"agree": 1, "disagree": 0}, "mean_difference": 0.085, "mean_absolute_difference_as_percent_of_the_mean_size": 3.9, "mean_absolute_difference_in_changes_between_members_as_percent_of_their_mean_size": 20.4}}}, {"quantity": "a typical energy of reaction, in eV", "methods_and_checks": ["Plane-wave PAW DFT in VASP 6.6.1, at Γ, in periodic amorphous cells with no surface, which a learned potential quenched or annealed and DFT relaxed. The learned potential PET-MAD searched the bonds, and r²SCAN+rVV10 repeated a few. The other methods are single points at its structures. A molecule H–Y splits across a bond M–X, to give M–Y and X–H. It reacts, with no second one to help it, and energies have no zero-point term. A top is a path's highest saddle, and its barrier counts from the lowest minimum found before it, inside the film. A lowest value is among the few bonds that DFT repeated, and a typical one is a mean over about three near the potential's median. Energies over the free gas include the strain of making room in a cell of fixed volume, which a surface would spare, and which can outweigh the bonds' own energies in a dense film or for a large molecule. At a metal, Y usually ends among several cations, of which M is only one and needn't be the nearest, so a film's different bonds can give much the same products. In a silicate X may have no second Si, so that the reaction there cuts no bridge between two Si. These reactions missed our thin check against measurements: the lowest energies of reaction were about 1.1 eV (530%) too low, the measured ones lay between our lowest and typical ones, and one of three orders was wrong. In small molecules all four functionals put such tops about 0.2 eV (15%) under CCSD(T)'s, so their agreement doesn't bound the error. A typical value is also unsure by about 0.2 eV (11 to 27%), from the choice of bonds. In films with a metal, a harder search moved values by up to 0.4 eV (about half their size), and a large molecule's typical ones by far more."], "members": [{"member": "Si–O", "note": "It's over 3 bonds. M and X stay bonded at 1 of them.", "r²SCAN+rVV10": 0.46, "r²SCAN": 0.67, "rev-vdW-DF2": 0.54, "PBE0-D3(BJ)": 0.56}, {"member": "Si–Si", "note": "It's over 2 bonds. The potential found a path of this reaction's own at only 15 of 24 random bonds.", "r²SCAN+rVV10": -0.49, "r²SCAN": -0.28, "rev-vdW-DF2": -0.3, "PBE0-D3(BJ)": -0.32}], "agreement": {"margin": 0.1, "all methods": {"on_each_member's_sign": {"agree": 2, "disagree": 0}, "on_each_pair's_order": {"agree": 1, "disagree": 0}}, "r²SCAN against r²SCAN+rVV10": {"on_each_member's_sign": {"agree": 2, "disagree": 0}, "on_each_pair's_order": {"agree": 1, "disagree": 0}, "mean_difference": 0.21, "mean_absolute_difference_as_percent_of_the_mean_size": 44.2, "mean_absolute_difference_in_changes_between_members_as_percent_of_their_mean_size": 0.0}, "rev-vdW-DF2 against r²SCAN+rVV10": {"on_each_member's_sign": {"agree": 2, "disagree": 0}, "on_each_pair's_order": {"agree": 1, "disagree": 0}, "mean_difference": 0.135, "mean_absolute_difference_as_percent_of_the_mean_size": 28.4, "mean_absolute_difference_in_changes_between_members_as_percent_of_their_mean_size": 11.6}, "PBE0-D3(BJ) against r²SCAN+rVV10": {"on_each_member's_sign": {"agree": 2, "disagree": 0}, "on_each_pair's_order": {"agree": 1, "disagree": 0}, "mean_difference": 0.135, "mean_absolute_difference_as_percent_of_the_mean_size": 28.4, "mean_absolute_difference_in_changes_between_members_as_percent_of_their_mean_size": 7.4}}}]}